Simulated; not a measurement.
{"material": "amorphous B₃₇Li₃₂Al₃₁ oxide", "family": "silicate glasses and oxynitrides", "design": {"base": "B", "second": "Al", "second_percent": 31, "third": "Li", "third_percent": 32, "fourth": null, "fourth_percent": 0, "nitrogen": 0}, "nominal_atomic_percent": {"Al": 14.22, "B": 16.97, "Li": 14.68, "O": 54.13}, "method": "One cell of this glass, which learned potentials quenched from the melt and DFT then relaxed. One cell's values scatter about the glass's. Springs kept the hot anions from pairing. So fast a quench leaves more disorder than a real glass has, and the composition may really crystallise or unmix. VASP then calculated the cells in r²SCAN+rVV10 at one k-point, without spin. A cell counts as relaxed if no force is over 0.15 eV/Å. A learned potential proposes how the ions follow a strain or a field, and directions in which it slides are pinned. That can leave one cell's modulus a fifth too high. The moduli are Voigt's averages, an upper bound. Neighbours are counted within 1.32 times the cation's usual distance to its three nearest anions, and their means are over the cations. The mean bond length averages each kind of bond's median. The formation energy is from the elements' crystals and molecules, whose runs had their own cutoff and k-meshes, with no correction. The electrons' responses are plain r²SCAN's. The spectrum is of independent electrons on a finer mesh, with the empty bands raised by HSE06's shift. Tauc's line is fitted where α is 30,000 to 200,000 per cm, and no gap is given where it ends well below the cells' lowest transitions. The index is at 633 nm, from ε∞ in a finite field, with that spectrum's dispersion.", "check_against_measurements": {"summary": "Against measurements on dense films and bulk glasses of oxides and oxynitrides, this method's mean error, and its root-mean-square error in a change, were: density 1% low and 5% (45 cases); Young's modulus 18% low and 21% (29 cases); index 1% high and 3% (34 cases); dielectric constant κ 3% low and 37% (76 cases); Tauc gap 13% low and 23% (31 cases, and 1 with no value). Over amorphous materials of all sorts, they were 1% high and 2% for 50 bond lengths, and 1% high and 13% for 53 coordination numbers. No formation energy or thermal conductivity was compared.", "properties": {"density": {"bar": "met", "least_change_taken_as_resolved": "12%"}, "Young's modulus": {"bar": "missed, with an error in a change of 21% (23% among films), against a bar of 11% and 64% for predicting no change", "least_change_taken_as_resolved": "26%"}, "refractive index": {"bar": "missed, with an error in a change of 4.1% among films, against a bar of 3.5% and 19% for predicting no change", "least_change_taken_as_resolved": "7%"}, "dielectric constant κ": {"bar": "missed, with an error in a change of 37% (45% among films), against a bar of 15% and 90% for predicting no change", "least_change_taken_as_resolved": "57%"}, "Tauc gap": {"bar": "missed, with an error in a change of 23%, against a bar of 9% and 39% for predicting no change", "least_change_taken_as_resolved": "26%"}, "mean bond length": {"bar": "missed, with an error in a change of 2.7% among films, against a bar of 2% and 22% for predicting no change", "least_change_taken_as_resolved": "4%"}, "mean coordination number": {"bar": "missed, with an error in a change of 13% (15% among films), against a bar of 10% and 69% for predicting no change", "least_change_taken_as_resolved": "17%"}}}, "atoms_in_the_cell": {"Al": 14, "B": 17, "Li": 15, "O": 54}, "density_g_per_cm3": 2.426, "youngs_modulus_gpa": 86.765, "mean_coordination": 3.87, "mean_bond_length_angstrom": 1.734, "formation_energy_ev_per_atom": -2.762, "static_dielectric_constant": 6.342, "refractive_index": 1.58, "tauc_gap_ev": 6.355, "bulk_modulus_gpa": 55.743, "shear_modulus_gpa": 34.97, "electronic_dielectric_constant": 2.464, "hse06_gap_between_levels_at_gamma_ev": 6.15, "failures": [], "structure_from_the_learned_potential": {"cubic_cell_side_angstrom": 10.16, "positions_angstrom": {"Al": [[2.161, 9.619, 0.783], [2.794, 5.711, 4.248], [6.77, 3.166, 3.644], [3.112, 6.587, 0.145], [3.194, 1.823, 6.117], [0.809, 8.127, 3.001], [7.536, 8.111, 6.346], [6.426, 0.132, 2.748], [4.161, 4.554, 9.03], [1.489, 4.022, 10.147], [2.855, 6.654, 7.016], [3.333, 8.706, 3.528], [6.899, 8.423, 9.428], [4.626, 4.159, 1.923]], "B": [[9.346, 7.239, 8.09], [8.826, 9.61, 4.391], [0.674, 5.187, 5.855], [0.284, 6.142, 1.096], [4.453, 1.199, 3.787], [5.502, 3.062, 7.329], [9.152, 4.081, 0.164], [0.051, 2.645, 1.805], [6.802, 5.814, 4.588], [3.922, 1.773, 0.514], [6.097, 0.841, 10.096], [5.96, 7.546, 3.099], [7.746, 5.779, 9.411], [3.186, 9.359, 6.325], [9.804, 8.813, 9.82], [7.586, 1.754, 8.013], [9.095, 1.389, 3.687]], "Li": [[0.503, 7.946, 5.795], [9.917, 3.548, 4.619], [2.556, 3.026, 2.956], [8.058, 5.086, 6.664], [4.69, 4.449, 5.311], [0.098, 0.954, 6.62], [8.41, 8.3, 1.875], [2.342, 1.715, 8.634], [8.522, 0.812, 0.5], [1.449, 0.618, 4.031], [10.139, 3.156, 7.537], [6.953, 2.863, 0.582], [7.781, 1.271, 5.79], [4.856, 9.416, 8.074], [7.306, 5.466, 1.595]], "O": [[6.706, 6.356, 3.305], [1.537, 5.767, 0.568], [5.026, 1.819, 9.848], [8.787, 1.685, 7.438], [2.811, 3.479, 9.206], [1.882, 9.503, 2.572], [9.44, 5.237, 1.114], [3.106, 8.195, 0.592], [4.293, 5.258, 0.567], [6.631, 8.544, 2.468], [3.308, 1.731, 4.306], [9.665, 0.619, 4.831], [3.739, 4.574, 3.342], [1.304, 4.804, 4.665], [3.893, 2.576, 1.62], [5.766, 1.695, 3.879], [2.166, 7.198, 3.55], [7.2, 6.545, 5.637], [7.001, 6.706, 10.064], [3.355, 6.091, 8.601], [10.132, 3.897, 9.328], [8.316, 2.513, 4.1], [9.06, 2.857, 1.068], [4.689, 7.569, 3.504], [2.583, 9.276, 5.088], [0.079, 1.825, 2.909], [3.917, 0.302, 6.681], [5.605, 4.103, 8.204], [3.075, 8.371, 7.243], [0.539, 9.718, 0.097], [9.738, 4.494, 6.21], [8.304, 0.236, 3.125], [4.53, 10.125, 3.175], [6.63, 1.018, 1.281], [9.663, 8.477, 4.094], [6.563, 4.476, 4.808], [8.468, 9.012, 10.108], [2.89, 0.921, 0.215], [6.556, 8.377, 7.725], [9.207, 7.964, 6.964], [0.02, 7.682, 9.093], [4.407, 3.015, 6.512], [5.737, 9.661, 9.805], [1.638, 1.93, 6.829], [3.713, 5.936, 5.716], [7.814, 4.46, 9.849], [7.68, 9.427, 5.214], [7.313, 1.371, 9.289], [1.17, 6.28, 6.57], [0.039, 7.35, 1.666], [6.345, 3.882, 2.117], [6.524, 2.153, 7.149], [8.517, 6.133, 8.302], [1.238, 3.221, 1.523]]}}, "structure_relaxed_by_dft": {"cubic_cell_side_angstrom": 10.155, "positions_angstrom": {"Al": [[2.162, 9.626, 0.791], [2.778, 5.707, 4.252], [6.77, 3.159, 3.645], [3.117, 6.593, 0.16], [3.212, 1.815, 6.113], [0.807, 8.12, 2.996], [7.509, 8.118, 6.347], [6.419, 0.131, 2.738], [4.176, 4.567, 9.031], [1.501, 4.03, 10.128], [2.846, 6.653, 7.033], [3.334, 8.696, 3.508], [6.884, 8.423, 9.442], [4.623, 4.165, 1.937]], "B": [[9.348, 7.232, 8.07], [8.811, 9.59, 4.381], [0.657, 5.174, 5.877], [0.282, 6.148, 1.081], [4.448, 1.199, 3.777], [5.518, 3.077, 7.32], [9.146, 4.07, 0.156], [0.062, 2.644, 1.803], [6.796, 5.816, 4.593], [3.922, 1.789, 0.511], [6.097, 0.853, 10.09], [5.964, 7.548, 3.091], [7.732, 5.767, 9.395], [3.195, 9.346, 6.315], [9.803, 8.81, 9.813], [7.599, 1.751, 8.011], [9.101, 1.376, 3.68]], "Li": [[0.499, 7.926, 5.783], [9.905, 3.543, 4.615], [2.546, 3.017, 2.957], [7.998, 5.047, 6.678], [4.686, 4.462, 5.315], [0.107, 0.905, 6.627], [8.425, 8.33, 1.899], [2.321, 1.709, 8.633], [8.521, 0.818, 0.515], [1.463, 0.623, 4.038], [10.141, 3.125, 7.534], [6.942, 2.873, 0.58], [7.774, 1.267, 5.779], [4.862, 9.407, 8.063], [7.309, 5.476, 1.583]], "O": [[6.72, 6.361, 3.306], [1.538, 5.77, 0.554], [5.027, 1.844, 9.833], [8.802, 1.659, 7.437], [2.829, 3.482, 9.196], [1.874, 9.501, 2.576], [9.428, 5.242, 1.094], [3.11, 8.196, 0.632], [4.285, 5.256, 0.581], [6.625, 8.542, 2.442], [3.303, 1.735, 4.304], [9.657, 0.603, 4.828], [3.734, 4.573, 3.355], [1.289, 4.804, 4.679], [3.896, 2.581, 1.627], [5.764, 1.691, 3.873], [2.163, 7.184, 3.532], [7.16, 6.55, 5.654], [6.98, 6.695, 10.047], [3.364, 6.102, 8.614], [10.136, 3.876, 9.318], [8.314, 2.5, 4.092], [9.058, 2.85, 1.07], [4.696, 7.57, 3.513], [2.588, 9.253, 5.077], [0.097, 1.82, 2.908], [3.946, 0.292, 6.655], [5.615, 4.139, 8.179], [3.068, 8.372, 7.251], [0.544, 9.719, 0.1], [9.707, 4.479, 6.219], [8.305, 0.225, 3.105], [4.522, 10.119, 3.163], [6.624, 1.034, 1.284], [9.645, 8.455, 4.081], [6.572, 4.47, 4.811], [8.462, 9.003, 10.104], [2.894, 0.928, 0.217], [6.549, 8.388, 7.736], [9.188, 7.965, 6.945], [0.029, 7.692, 9.068], [4.418, 3.01, 6.506], [5.725, 9.668, 9.807], [1.648, 1.903, 6.821], [3.69, 5.941, 5.721], [7.804, 4.443, 9.832], [7.652, 9.42, 5.195], [7.316, 1.374, 9.287], [1.157, 6.257, 6.614], [0.039, 7.358, 1.65], [6.341, 3.889, 2.125], [6.549, 2.176, 7.143], [8.518, 6.13, 8.3], [1.242, 3.239, 1.518]]}}, "run_times": ["melt and quench on the learned potential PET-MAD-S 1.6 (with VASP's single points, to correct its pressure), 6 runs (100 to 101 atoms): 2,918 to 7,652 s each on 4 vCPUs (AMD EPYC, Intel Xeon).", "r²SCAN+rVV10 relaxation in VASP, 6 runs (100 to 101 atoms): 212 to 447 s each on 16 vCPUs (AMD EPYC).", "r²SCAN response to a field in VASP, 4 runs (100 to 101 atoms): 624 to 2,406 s each on 16 vCPUs (AMD EPYC, Intel Xeon).", "r²SCAN+rVV10 force constants in VASP, 4 runs (100 to 101 atoms): 475 to 832 s each on 16 vCPUs (AMD EPYC).", "r²SCAN+rVV10 elastic constants in VASP, 6 runs (100 to 101 atoms): 535 to 978 s each on 16 vCPUs (AMD EPYC, Intel Xeon).", "HSE06 levels in VASP, 4 runs (100 to 101 atoms): 70 to 147 s each on 16 vCPUs (AMD EPYC, Intel Xeon).", "r²SCAN optical spectrum in VASP, 4 runs (100 to 101 atoms): 249 to 587 s each on 16 vCPUs (AMD EPYC, Intel Xeon)."]}